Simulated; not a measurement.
{"formula": "YScO3", "space_group": "Pnma", "property": "core-level binding energy in X-ray photoemission", "of": {"line": "Y 3d5/2"}, "method": {"name": "HSE06 without the valence electrons' spin–orbit coupling, with a core electron taken out of one atom in a supercell of 80 atoms, and the valence electrons relaxed (ΔSCF)", "program": "dft", "known_error": "In our tests without moments, this calculation in HSE06 put 15 measured lines of elements past Ti too low by 0.4 to 2.8 eV, so only differences between one element's crystals should be set against measurements."}, "notes": ["The hole leaves the supercell charged. The DFT code adds 0.48 eV for its periodic images, with the electrons' permittivity of 4.2 to 4.4 that it gives in r²SCAN.", "Counted from the valence band's top, an energy tells as much of that top as of the atom's charge, and a spectrum that is counted from the Fermi level would lie higher.", "The energies are the calculation's own, with no measured line to set their scale. In the supercell, the DFT code's search for a lower state of the electrons was off. Satellites, vibrations and surfaces are left out.", "The remaining notes are on the crystal's structure and ground state.", "The gap in r²SCAN is typically 20 to 30% too narrow, by our tests."], "structure": {"cell": {"a": 5.712, "b": 7.911, "c": 5.421}, "sites": [["Y", "4c", 0.0631, 0.25, 0.4803], ["Sc", "4a", 0, 0, 0], ["O", "4c", 0.4433, 0.25, 0.6292], ["O", "8d", 0.1939, 0.5677, 0.691]], "relaxed_in": "r²SCAN", "starting_structure": "a calculated one from the Materials Project"}, "values": {"binding_energy_from_the_valence_band_top_eV": 153.36, "counted_from": "the valence band's top"}, "ground_state": {"method": "r²SCAN", "program": "dft", "energy_above_hull_meV_per_atom": 15, "magnetic_order": "none"}, "notes_on_the_results": {"notes": ["The same calculation in plain r²SCAN gives 155.35 eV. Part of that difference is the core's own, and alike in all of the element's crystals."]}, "run_times": {"this_property": ["HSE06 single point (20 atoms, 32 k-points): 24 s on 16 vCPUs (AMD EPYC).", "r²SCAN DFPT permittivity and Born charges with their ground state (20 atoms, 36 k-points, further k-points of its own for the field's response): 10 s on 16 vCPUs (AMD EPYC).", "pydefect, image-charge correction: 1 s on 4 vCPUs (AMD EPYC).", "HSE06 ΔSCF core-level binding energy from a ground state and a spin-polarised core-hole run (80 atoms, 8 k-points): 21 min on 32 vCPUs (AMD EPYC).", "r²SCAN single point (20 atoms, 32 k-points): 9 s on 4 vCPUs (AMD EPYC).", "r²SCAN ΔSCF core-level binding energy from a ground state and a spin-polarised core-hole run (80 atoms, 8 k-points): 92 s on 16 vCPUs (AMD EPYC).", "Together these used 12 vCPU-hours."]}}